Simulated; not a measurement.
{"formula": "CaLaPTe", "space_group": "R3m", "property": "dielectric response", "method": {"name": "r²SCAN perturbation theory for the field, and r²SCAN+rVV10 finite displacements for the vibrations, at 0 K", "program": "dft", "known_error": "In our tests against measurements, in r²SCAN, electronic permittivities of main-group and closed-shell compounds were typically 4% too high (65 crystals), and static ones under 20 were 4% off (85, mostly measured at room temperature)."}, "notes": ["In our tests on crystals that have gaps under 1.5 eV and no Pb or Bi, the electronic permittivity was up to 40% off.", "The indices and the reflectance, at normal incidence, hold well below the gap and above the vibrations, and the polarisability is by Clausius and Mossotti's relation. A single permittivity is a mean over directions, and the single index and the reflectance follow from the mean electronic permittivity. The principal indices are listed lowest first, and the birefringence is their spread.", "Tensors have x along a and y in the plane of a and b, and a Born tensor is that of the atom at its site's listed position, with a row for each direction of the field.", "The listed frequencies are harmonic, at Γ and transverse, with each degenerate set given once. Stability away from Γ wasn't calculated.", "The static permittivity is for a cell that keeps its shape, so it leaves out any part from a piezoelectric strain.", "The values leave out spin–orbit coupling.", "The remaining notes are on the crystal's structure and ground state.", "Without spin–orbit coupling, a narrow gap in r²SCAN+rVV10 of a compound of Sb, Te, Hg or Tl can be too wide as well as too narrow.", "With spin–orbit coupling a gap in r²SCAN+rVV10 is usually too narrow, so it needn't be nearer the real one than the gap without."], "structure": {"cell": {"a": 4.367, "c": 21.616}, "sites": [["Ca", "3a", 0, 0, 0], ["La", "3a", 0, 0, 0.4789], ["P", "3a", 0, 0, 0.7426], ["Te", "3a", 0, 0, 0.2436]], "relaxed_in": "r²SCAN+rVV10", "starting_structure": "a calculated one from the Alexandria database"}, "values": {"static_permittivity": 17.4, "electronic_permittivity": 8.33, "ionic_permittivity": 9.09, "refractive_index": 2.89, "principal_refractive_indices": [2.803, 2.927, 2.927], "birefringence": 0.123, "reflectance_below_the_gap": 0.236, "electronic_polarisability_Å3_per_formula_unit": 20.2, "static_permittivity_tensor": [[18.7, 0, 0], [0, 18.7, 0], [0, 0, 14.9]], "electronic_permittivity_tensor": [[8.57, 0, 0], [0, 8.57, 0], [0, 0, 7.86]], "born_charges_e": [{"site": "Ca", "mean": 2.45, "tensor": [[2.25, 0, 0], [0, 2.25, 0], [0, 0, 2.83]]}, {"site": "La", "mean": 3.84, "tensor": [[4.26, 0, 0], [0, 4.26, 0], [0, 0, 2.99]]}, {"site": "P", "mean": -3.63, "tensor": [[-3.91, 0, 0], [0, -3.91, 0], [0, 0, -3.06]]}, {"site": "Te", "mean": -2.65, "tensor": [[-2.6, 0, 0], [0, -2.6, 0], [0, 0, -2.75]]}], "infrared_active_frequencies_cm-1": [95, 134, 142, 211, 217, 239], "permittivity_that_each_adds": [2.37, 1.19, 0.17, 0.12, 4.19, 1.05], "other_optical_frequencies_cm-1": [], "highest_polar_longitudinal_frequency_cm-1": 291}, "ground_state": {"method": "r²SCAN+rVV10", "program": "dft", "energy_above_hull_meV_per_atom": 57, "magnetic_order": "none"}, "notes_on_the_results": {"notes": ["Of the 9.09 that the ions add to the mean permittivity, 4.19 comes from the vibration at 217 cm⁻¹ (kinetic energy 82% P and 12% Ca), 2.37 from that at 95 cm⁻¹ (49% Te and 48% La) and 1.19 from that at 134 cm⁻¹ (60% Te and 35% La). The polar vibrations' mean frequency, weighted by what each adds and taken over inverse squares, is 143 cm⁻¹.", "The lowest optical vibration's kinetic energy is 49% Te and 48% La, and the highest one's 87% P."]}, "run_times": {"this_property": ["r²SCAN+rVV10 finite-difference Γ-point phonons with their ground state (4 atoms, 108 k-points): 23 s on 4 vCPUs (AMD EPYC).", "r²SCAN DFPT permittivity and Born charges with their ground state (4 atoms, 108 k-points, 256-point k-mesh for the density and further k-points of its own for the field's response): 35 s on 4 vCPUs (AMD EPYC).", "Together these used 3.9 vCPU-minutes."]}}